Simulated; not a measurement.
{"formula": "YPt2Sn", "space_group": "P6_3/mmc", "property": "optical response and colour of a metal", "method": {"name": "r²SCAN", "program": "dft", "known_error": "In our tests on 21 metals, its reflectance near 633 nm missed the measured one by 4 percentage points in the median, but by 19 to 28 in copper, TiN and AuAl₂, and in an earlier test by 38 in VN."}, "notes": ["The spectrum is that of independent particles, without local fields or spin–orbit coupling. The free electrons' damping isn't calculated, but taken as 0.1 eV. The transitions between bands are smeared by 0.1 eV, and their lifetimes, which would smooth peaks and dips, are left out.", "A reflectance is a flat surface's at normal incidence, and the colour is that of its mirror reflection in daylight. They and ε are means over polarisations. The film is free-standing and has that mean ε, and the sunlight is AM1.5G. The sphere is far smaller than the wavelength, and a value for a range is a mean over photon energy. The dip is the lowest clear local minimum from 390 to 750 nm, and its place is only rough.", "The lowest plasmon is taken as the first energy at which ε₁ rises through zero with an ε₂ under 2, or under 5 if that zero is sharp. The strongest peak of energy loss can lie far higher. Over 8 eV ε₁ often grazes zero, so the plasmon can be many eV wide, and another zero could have counted. Its energy hasn't been tested against measurement."], "caution": "The crystal's structure or ground state is in some doubt; see the notes after the results.", "structure": {"cell": {"a": 4.525, "c": 9.096}, "sites": [["Y", "2c", "1/3", "2/3", 0.25], ["Pt", "4f", "1/3", "2/3", 0.5882], ["Sn", "2a", 0, 0, 0]], "relaxed_in": "r²SCAN", "starting_structure": "a calculated one from the Materials Project"}, "values": {"unscreened_plasma_energy_of_free_electrons_eV": 4.79, "least_unscreened_plasma_energy_over_polarisations_eV": 3.13, "polarisation_of_plasmon_and_onset": "across c", "lowest_plasmon_eV": 13.33, "interband_onset_eV": null, "reflectance_percent": {"450 nm": 34, "550 nm": 40, "633 nm": 53, "650 nm": 54}, "permittivity_at_633_nm": {"ε1": -3.2, "ε2": 11}, "dip_in_reflectance": {"wavelength_nm": 470, "reflectance_percent": 32}, "interband_ε2": {"0.5 eV": 38, "0.75 eV": 20, "1 eV": 39, "1.25 eV": 27, "1.5 eV": 15, "2 eV": 11, "3 eV": 10, "5 eV": 9.2}, "plasmonic_quality_−ε1/ε2_at_633_nm": 0.29, "colour_CIELAB": {"L*": 71, "a*": 8, "b*": 10, "C*": 13}, "sunlight_absorbed_by_an_opaque_piece_percent": 43, "daylight_through_a_10_nm_film_percent": 44, "width_of_hyperbolic_range_eV": 0.0, "absorption_of_a_small_sphere_in_water_um2_per_um3": {"400 to 700 nm": 21, "700 to 1350 nm": 6.0}, "mean_interband_ε2_from_800_to_2500_nm": 27}, "ground_state": {"method": "r²SCAN", "program": "dft", "energy_above_hull_meV_per_atom": 0, "magnetic_order": "none"}, "notes_on_the_results": {"notes": ["The free electrons' plasma energy is 4.79 eV (5.4 across c and 3.1 along c). The plasmon is given for light polarised across c, where the crystal conducts best. That polarisation's ε₁ first rises through zero at 2.26 eV, but with an ε₂ of 8.2 that is too damped to count as a plasmon. The lowest zero that is sharp, or has little loss, is the plasmon at 13.33 eV.", "Up to 8 eV, the mean ε₂ of the transitions between bands has local peaks of 41 at 1.0 eV, 10 at 3.2 eV and 11 at 5.2 eV. For light polarised across c, the ε₂ of the transitions between bands is already over 1 at 0.3 eV, the lowest energy that is looked at, so no onset is given. A clear window, in which it stays under 1 just above the plasmon, is looked for only where the plasmon lies under 5 eV.", "At 633 nm, depending on the polarisation, it reflects 53% across c and 51% along c, a contrast of 2 points.", "Between 0.5 and 5 eV, a small sphere of it in water absorbs with its most prominent peak at 2.25 eV, where its cross-section for each volume is 25 μm² per μm³ and ε is −1.2 + 9.0i for the polarisation that absorbs most. By 5 eV that cross-section has risen further, to 39. The sphere's plasmon needs ε₁ near −3.5 and a small ε₂.", "From 5.53 eV to 6.56 eV, ε₁ is negative for one polarisation and positive for another, and that is the widest of several such stretches. But to count as hyperbolic it has to be larger in size than ε₂ in both, and no such range is 0.05 eV wide. Within that stretch it comes nearest at 5.84 eV, where ε is −2.7 + 8.7i across c and 1.9 + 6.9i along c.", "The remaining notes are on the crystal's structure and ground state.", "Learned potentials relaxed some other structures of this formula and put them higher, and DFT didn't calculate them, so one may still be lower."]}, "run_times": {"this_property": ["r²SCAN single point with independent-particle optics (8 atoms, 500 k-points, 77 empty bands): 10 min on 4 vCPUs (AMD EPYC)."]}}